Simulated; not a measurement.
{"formula": "CaY2Te2Se2", "space_group": "P2/m", "property": "surface energy and band edges", "of": {"face": "(1 1 1)", "termination": "Se, with CaY2Te2 at 0.23 Å beneath it as cut"}, "method": {"name": "r²SCAN+rVV10 on a slab, with HSE06 for the band edges that are marked so", "program": "dft", "known_error": "In our tests on ten faces, ionisation energies were on average 0.4 eV off in HSE06 and 0.8 in r²SCAN, and up to 1.1 and 1.7 too low (MgO), and seven faces' affinities 0.3 and 0.4 eV off on average, and up to 0.9 and 1.2; the surface energy is untested."}, "notes": ["The cut breaks 2.8 Ca–Te (3.17 Å), 2.8 Y–Se (2.88 Å) and 2.8 Y–Te (3.08 Å) bonds per nm², for the two new faces together.", "The slab is bare and stoichiometric. A learned potential (PET-OMat) chose its cut and starting positions, from which r²SCAN+rVV10 relaxed it, with its middle held. A reconstruction may have been missed.", "The remaining notes are on the crystal's structure and ground state.", "The gap in r²SCAN+rVV10 is typically 20 to 30% too narrow, by our tests.", "With spin–orbit coupling a gap in r²SCAN+rVV10 is usually too narrow, so it needn't be nearer the real one than the gap without."], "structure": {"cell": {"a": 7.185, "b": 4.284, "c": 7.276, "beta": 102.63}, "sites": [["Ca", "1a", 0, 0, 0], ["Y", "1f", 0, 0.5, 0.5], ["Y", "1g", 0.5, 0, 0.5], ["Te", "2n", 0.2821, 0.5, 0.2316], ["Se", "2m", 0.2153, 0, 0.7095]], "relaxed_in": "r²SCAN+rVV10", "starting_structure": "a calculated one, made by putting other elements into a structure from the Materials Project or the Crystallography Open Database and relaxing it with the learned potential PET-OMat", "slab": {"atoms": 42, "thickness_A": 18.7, "surface_cell": {"a": 8.37, "b": 8.44, "gamma": 84.4}}}, "values": {"surface_energy_J_per_m2": 0.51, "ionisation_energy_eV": 5.2, "electron_affinity_eV": 3.87, "ionisation_energy_hse06_eV": 5.39, "electron_affinity_hse06_eV": 3.67, "gap_at_face_eV": 1.33, "tensile_surface_stress_averaged_over_directions_N_per_m": 0.6, "outer_atoms_move_out_from_slab_middle_A": {"Se": 0.33}}, "ground_state": {"method": "r²SCAN+rVV10", "program": "dft", "energy_above_hull_meV_per_atom": 23, "magnetic_order": "none"}, "notes_on_the_results": {"notes": ["The values leave out spin–orbit coupling, which takes the crystal's gap from 1.33 to 1.11 eV, and can move both band edges."]}, "run_times": {"this_property": ["The learned potential PET-OMat, first guess at the structure, which DFT may not use (7 atoms): 8 s on 4 vCPUs (Intel Xeon).", "The learned potential PET-OMat, screening and relaxations of candidate slabs, 3 runs (at most 128 atoms): from 53 s (1 face) to 4.2 min (13 faces) on 16 vCPUs (AMD EPYC), summing to 6.0 min.", "r²SCAN+rVV10 relaxation in a fixed cell, 6 runs (cell with vacuum): from 22 s (28 atoms, 6 k-points, 6 steps) to 1.7 min (56 atoms, 12 k-points, 6 steps) on 16 vCPUs (AMD EPYC), summing to 4.0 min.", "r²SCAN+rVV10 single point, 9 runs: from 9 s (14 atoms, 84 k-points) to 62 s (56 atoms, 14 k-points, cell with vacuum) on 16 vCPUs, summing to 3.8 min.", "r²SCAN+rVV10 single point, 3 runs: from 14 s (7 atoms, 72 k-points) to 22 s (28 atoms, 4 k-points, cell with vacuum) on 4 vCPUs (AMD EPYC), summing to 53 s.", "r²SCAN+rVV10 single point with band energies, 3 runs (cell with vacuum): from 55 s (42 atoms, 9 k-points, bands at 16 k-points) to 2.4 min (56 atoms, 14 k-points, bands at 15 k-points) on 16 vCPUs, summing to 4.2 min.", "r²SCAN+rVV10 single point with band energies, 2 runs (7 atoms, bands at 1 k-point): 10 s (45 k-points) and 13 s (80 k-points) on 4 vCPUs (AMD EPYC).", "HSE06 single point with band energies (7 atoms, 80 k-points, bands at 3 k-points): 22 s on 16 vCPUs (AMD EPYC).", "HSE06 single point, 3 runs (4 k-points, cell with vacuum): from 53 s (28 atoms) to 2.5 min (42 atoms) on 16 vCPUs (AMD EPYC), summing to 4.5 min.", "Together these used 6.2 vCPU-hours.", "These runs were for 3 cuts of its faces together."]}}